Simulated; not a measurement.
{"step": "CH2N* → CH2* + N*", "face": "hexagonal MoSi₂(10-11)", "about": "Part of a network of reactions for the thermal atomic layer deposition of MoSi2 on itself. The slab was cut from the crystal at rev-vdW-DF2's lattice (a = 4.612, c = 6.600 Å), and is 6.8 Å thick, with its lowest 45% of atoms held and Si outermost. In rev-vdW-DF2 it had the lowest surface energy, by only 0.7%, of 24 endings of 6 low-index faces that aren't polar, each in its smallest cell, at chemical potentials midway between those of the film's equilibria with its two neighbouring solids. In rev-vdW-DF2's tests of this slab with Cl, CO and an adatom, a finer k-mesh than the energies' moved an energy of adsorption by up to 0.02 eV (1.5%), a wider cell (where the site was the same) by 0.02 eV (1.3%), and more held layers by 0.03 eV (2.0%), where the percentages are of those energies' mean size. The solid MoSi2 of a cycle's reactions is the usual form, against which this one's static energy is +0.028 eV an atom in rev-vdW-DF2. The film is taken to be this form of the crystal, though it may grow in another, or be amorphous.", "method": "Plane-wave PAW DFT in our DFT code. rev-vdW-DF2 made the structures and vibrations, from starts that learned potentials proposed, and r²SCAN+rVV10, optB88-vdW and RPBE are single points on those structures. optB88-vdW is close kin to rev-vdW-DF2, so their agreement shows little, and RPBE has no dispersion, so it binds large fragments too weakly. A star marks what is adsorbed. Each fragment is alone in its cell on a clean face, where a film that grows is crowded and rough. Energies are electronic, with no zero-point energy unless they say so. The slab is Mo18Si42, with its lowest 27 atoms held, in a cell of 1.07 nm² by 22.5 Å, with a dipole correction. Its k-mesh is 2×2 shifted for structures and 3×3 for energies, which are extrapolated from a Gaussian smearing of 0.2 eV. Each energy had a search for lower electronic states. rev-vdW-DF2's also tested for a magnet, and the other methods have spin only where it found one. Wavenumbers are with the slab held still, so by the reduced mass the stretch of a bond to one of its atoms is too low, by up to about half where that atom is much the lighter. Reactants and products are each at their lowest found, and apart, from runs that aren't among those timed here. Atoms count as bonded within 1.22 times the sum of their covalent radii plus 0.1 Å, and hollows of different stacking aren't told apart.", "search": "The learned potential PET-MAD began 18 scans and 40 guesses with the bonds half made, and refined the lowest, which it also tried at 24 other places. Another learned potential climbed from 32 copies of the lowest tops. DFT tried 2 of the lowest paths, and a lower one may exist. Moves between sites and conformers are taken to be faster than the step. One calculator jumped between all these structures, which is the likely cause of any warning on its trajectory's energy.", "known_errors": ["Against 15 barriers of small molecules on Ru, Rh, Ir and NiAl, derived from measurements (three are those of functionals that match molecular beams, one of them RPBE), the mean absolute error was 0.41 eV (46% of the mean size) in rev-vdW-DF2, 0.50 (55%) in r²SCAN+rVV10, 0.35 (39%) in optB88-vdW and 0.16 (18%) in RPBE. On average rev-vdW-DF2 put the 7 from the gas 0.56 eV (77%) too low, the 5 splittings on the surface 0.29 eV (31%) too low and the 3 recombinations 0.28 eV (22%) too high. In rev-vdW-DF2, 29 differences between them of over 0.2 eV (0.87 on average) were 58% off, and 86% had the right sign. So rev-vdW-DF2 missed our pass mark (0.2 eV and 25%, with differences under 50% off and 85% right in sign). RPBE met it. Trends between faces are barely tested. No measured case had a halogen, a precursor or a large ligand, or was on Mo or a silicide.", "A random 162 steps were searched again on PET-MAD alone, about three times as hard and from another seed. In rev-vdW-DF2 its top was over 0.1 eV lower (about 14% of a typical barrier) in 24, and that much higher in 11. Only 10 of the lower ones were converged saddles that lead to the products, and those were at most 0.5 eV lower.", "As a test of the program alone, VASP made r²SCAN+rVV10 single points on the same structures for 1099 steps of smaller fragments without spin. Its barriers differed from our DFT code's by a mean 0.004 eV (0.6% of their mean size), and by at most 0.03."], "outcome": "The top is a saddle that was converged on DFT's forces, with a negative curvature along its mode. DFT relaxations from its two sides gave the structures before and after it. Those could stop at 0.05 eV/Å, so either may be a shelf and no true minimum.", "top_above_the_reactants_eV": {"rev-vdW-DF2": 0.98, "r²SCAN+rVV10": 1.12, "optB88-vdW": 0.96, "RPBE": 0.86, "range": "0.26 eV, 27% of their mean size (0.16 eV without RPBE)"}, "reaction_energy_eV": {"rev-vdW-DF2": -0.13, "r²SCAN+rVV10": -0.15, "optB88-vdW": -0.18, "RPBE": -0.4, "range": "0.27 eV, 126% of their mean size (0.05 eV without RPBE)", "signs": "agree"}, "rates": {"about": "By transition-state theory, at kT/h over the highest in free energy of the top and the two sides, with no tunnelling, diffusion or count of equivalent paths. Where two fragments meet, a constant is per site, and is to be multiplied by both coverages. The adsorbate's atoms vibrate harmonically on a rigid slab, with imaginary modes and those under 50 cm⁻¹ raised to that, which understates the entropy of what is loosely bound.", "°C": [200, 300, 400], "forward": {"rev-vdW-DF2_zero_point_change_to_the_top_eV": -0.09, "rev-vdW-DF2_prefactor_over_the_top_at_300_°C_per_s": "1.6e+13", "log10_rate_constant_per_s": {"rev-vdW-DF2": [3.7, 5.4, 6.6], "r²SCAN+rVV10": [2.2, 4.2, 5.6], "optB88-vdW": [3.8, 5.5, 6.8], "RPBE": [4.9, 6.5, 7.5], "range": [2.7, 2.3, 1.9], "range_without_RPBE": [1.6, 1.3, 1.2]}}, "backward": {"rev-vdW-DF2_zero_point_change_to_the_top_eV": -0.03, "rev-vdW-DF2_prefactor_over_the_top_at_300_°C_per_s": "9.1e+12", "log10_rate_constant_per_s": {"rev-vdW-DF2": [1.4, 3.5, 4.9], "r²SCAN+rVV10": [-0.3, 2.1, 3.7], "optB88-vdW": [1.0, 3.1, 4.6], "RPBE": [-0.2, 2.1, 3.8], "range": [1.7, 1.4, 1.2], "range_without_RPBE": [1.7, 1.4, 1.2]}}}, "in_rev-vdW-DF2": {"apart": {"CH2N*": "C to 1 Si; N to 1 Mo and 2 Si", "CH2*": "C to 2 Si", "N*": "N to 1 Mo and 2 Si"}, "along_the_path": {"before": {"eV_against_the_top_on_the_structures_mesh": -0.94, "parting_C1–N4_Å": 1.39, "bonded": "C to 1 Mo; N to 1 Mo and 2 Si"}, "top": {"eV_against_the_top_on_the_structures_mesh": 0.0, "parting_C1–N4_Å": 1.97, "bonded": "C to 1 Mo and 1 Si; N to 1 Mo and 2 Si"}, "after": {"eV_against_the_top_on_the_structures_mesh": -0.69, "parting_C1–N4_Å": 2.68, "bonded": "C to 1 Mo and 1 Si; N to 1 Mo and 2 Si"}}, "at_the_top": {"bonds_to_the_slab_Å": {"C1–Si(s)": [2.06], "C1–Mo(s)": [2.3], "N4–Si(s)": [1.83, 1.84], "N4–Mo(s)": [2.16]}, "own_bonds_Å": {"C1–H2": 1.09, "C1–H3": 1.1}, "bader_charge_e": -2.1, "bader_charges_e": {"C1": -0.56, "H2": 0.07, "H3": 0.06, "N4": -1.66}, "work_function_eV": {"clean": 5.07, "with_it": 4.79}, "d_band_centre_of_the_bonded_atoms_when_clean_eV": -0.1, "largest_move_of_a_slab_atom_Å": 0.22, "wavenumbers_cm-1": "543i 220 306 433 477 557 665 937 998 1307 2988 3084", "structure_Å": "C1 0.00 0.00 0.89; H2 -0.33 0.75 1.61; H3 0.49 -0.85 1.37; N4 1.67 0.96 0.48; Mo(s) 0.47 0.56 -1.28; Si(s) -1.72 -0.77 0.06; Si(s) 2.87 -0.03 -0.50; Si(s) 1.71 2.76 0.15"}}, "run_times": ["a search for a fragment's poses with the learned potential PET-MAD (64 atoms): 184 s on 16 vCPUs (Intel Xeon).", "a search for a step's saddles with the learned potential PET-MAD (64 atoms): 485 s on 16 vCPUs (AMD EPYC).", "rev-vdW-DF2 search for a saddle and its ends in our DFT code, with the learned potential PET-MAD choosing the steps (64 atoms): 263 s on 16 vCPUs (AMD EPYC).", "rev-vdW-DF2 relaxation of a slab in our DFT code (60 atoms): 35 s on 16 vCPUs (Intel Xeon).", "rev-vdW-DF2 single point on a slab in our DFT code, with a search for lower electronic states, 3 runs (60 to 64 atoms): 17 to 299 s each on 16 vCPUs (AMD EPYC, Intel Xeon).", "r²SCAN+rVV10 single point on a slab in our DFT code, with a search for lower electronic states, 2 runs (60 to 64 atoms): 61 to 89 s each on 16 vCPUs (AMD EPYC, Intel Xeon).", "optB88-vdW single point on a slab in our DFT code, with a search for lower electronic states, 2 runs (60 to 64 atoms): 24 to 101 s each on 16 vCPUs (AMD EPYC, Intel Xeon).", "RPBE single point on a slab in our DFT code, with a search for lower electronic states, 2 runs (60 to 64 atoms): 28 to 34 s each on 16 vCPUs (AMD EPYC, Intel Xeon).", "searches for saddles and their ends with a learned potential, and not DFT (64 atoms): 22 s on one shared H100.", "rev-vdW-DF2 force constants of an adsorbate by finite differences in our DFT code (64 atoms): 254 s on 16 vCPUs (Intel Xeon)."]}